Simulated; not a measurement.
{"formula": "Mg2AsN3", "space_group": "Cmc2_1", "property": "point defect", "of": {"defect": "interstitial H"}, "method": {"name": "r²SCAN supercell at one k-point, searched from several starting structures in PBEsol, corrected for its size, and set against HSE06's band edges", "program": "VASP 6.6.1, with our DFT code for the band edges and the permittivity, and pydefect 0.10.1 for the correction", "known_error": "Hydrogen's levels were 0.07 eV from measured ones on average in eight semiconductors, though in wide gaps it came out deep where a shallow state is also seen; formation energies were 0.5 eV off for Schottky and Frenkel pairs, nearly all in halides, and a like calculation of neutral oxygen vacancies was 0.8 eV off."}, "notes": ["Charges from +1 to −1 were calculated, in a supercell of 72 atoms whose images lie 9.9 Å apart. There, at one mean-value k-point, away from Γ, VASP relaxed twelve defect structures with PBEsol, and then, with r²SCAN, the best at each charge that the defect held. A relaxation stops, often at its first step in the second functional, once it is predicted to gain under 4 meV more in the first or 8 meV in the second, and that gain is counted. One that runs out of steps may have up to 50 meV left. The size correction (after Kumagai and Oba) uses a static permittivity of 7.6 to 10.5 by axis.", "Only its likeliest places were calculated, so a lower one may have been missed. Only the nearest neighbours are listed, so longer bonds may be left out. HSE06 often makes so wide a gap too narrow, by a few tenths of an eV or, in the widest, by over 2 eV, so levels may lie further from one edge or both than is given, and one just inside the true gap may be missed. The edges' error also passes into the formation energies of charged states, and of those with a shallow or localised carrier.", "The remaining notes are on the crystal's structure and ground state.", "The gap in r²SCAN is typically 20 to 30% too narrow, by our tests."], "structure": {"cell": {"a": 9.93, "b": 5.745, "c": 5.036}, "sites": [["Mg", "8b", 0.1661, 0.163, 0], ["As", "4a", 0, 0.3334, 0.5005], ["N", "4a", 0, 0.3675, 0.8674], ["N", "8b", 0.1494, 0.1884, 0.4138]], "relaxed_in": "r²SCAN", "starting_structure": "a calculated one, made by putting other elements into a structure from the Materials Project or the Crystallography Open Database and relaxing it with the learned potential PET-OMat"}, "values": {"host_band_gap_eV": 4.1, "stable_charges": [1, -1], "transition_levels": [{"charges": "+1/-1", "above_valence_band_eV": 3.14, "below_conduction_band_eV": 0.96}], "formation_energy_with_fermi_level_at_valence_band_top_eV": {"+1": -0.76, "-1": 5.53}, "formation_energy_with_fermi_level_in_mid_gap_eV": 1.29, "growth_for_these_energies": {"favours_the_defect": "most", "chemical_potentials_from_elements_at_0_K_eV": {"H": -0.71}, "in_equilibrium_with": ["H₂ gas at 1000 K and 1 bar"]}}, "ground_state": {"method": "r²SCAN", "program": "our DFT code", "energy_above_hull_meV_per_atom": 0, "magnetic_order": "none"}, "notes_on_the_results": {"notes": ["Aligned by the mean electrostatic potential, HSE06's valence-band top lies 0.63 eV below r²SCAN's, and its conduction-band bottom 0.19 eV above r²SCAN's, whose gap is 3.28 eV with the supercell's settings. Unless it is said below, a deep level stays put while those edges move, so its depth changes by that edge's shift.", "The level (+1/−1) takes more than one electron at once (negative U), and there the charge 0 lies 0.28 eV higher with its electron self-trapped (and its self-interaction taken out).", "At a charge of +1, it has 1 N at 1.04 Å. At a charge of −1, it has 1 As at 1.66 Å and 2 Mg at 2.09 Å.", "The following capture's numbers are only for information, and aren't settled, since one of its two states is never stable. At a charge of 0 the defect can capture a hole from the valence-band top, which frees 3.42 eV. The atoms then move, by 2.7 amu^½ Å in mass-weighted distance, and give 1.81 eV to phonons, so the emission peaks at 1.61 eV. Of that relaxation, 0.20 eV is the correction for the cell's size, mostly for the ions' polarisation beyond it. The motion and its forces are only those within the cell. By the forces that set off that motion, the phonons' mean energy is 56 meV, and so the Huang–Rhys factor is 32. That makes the band 0.75 eV wide at half its height in the cold, and 0.84 eV at 300 K. The two states' parabolas cross 0.36 eV up, which is the classical barrier to capture without light. Any error in HSE06's gap passes into these energies. This capture is at the level (+1/0), 3.42 eV above the valence-band top and 0.68 eV below the conduction-band bottom. That isn't among the levels above, since the state at a charge of 0 misses being stable by 0.28 eV where it comes nearest. In that state the electron traps itself. 29% of its orbital is on one As, with 52% in all on three N nearby. The As's 4 bonds to N, of 1.74 to 1.85 Å, lengthen by between 0.04 and 0.42 Å.", "With the Fermi level at the valence-band top, the formation energy is 2.66 eV at a charge of 0. By these runs that charge is never stable.", "H₂ is taken as no richer than at 1000 K and 1 bar, and all else is at 0 K. With the Fermi level less than 0.76 eV above the valence-band top its energy is below zero, so it would form until it had pushed the Fermi level back."]}, "run_times": {"this_property": ["Our DFT code, r²SCAN single point (12 atoms, 72 k-points): 6 s on 4 vCPUs (Intel Xeon 6975P-C).", "Our DFT code, HSE06 single point with band energies (12 atoms, 36 k-points, bands at 3 k-points): 38 s on 16 vCPUs (Intel Xeon).", "Our DFT code, r²SCAN single point with band energies (12 atoms, 126 k-points, bands at 4 k-points): 8 s on 4 vCPUs (AMD EPYC 9R14).", "Our DFT code, r²SCAN DFPT Γ-point phonons, permittivity and Born charges with their ground state (12 atoms, 72 k-points, further k-points of its own for the field's response): 28 s on 16 vCPUs (AMD EPYC).", "pydefect, finite-size charge corrections, 16 runs: 1 to 2 s each on 4 vCPUs, summing to 31 s.", "Its runs, timed or not, include those on the perfect crystal, and any on an element, but not those behind its hull of competing phases."]}}